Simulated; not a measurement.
{"formula": "Pd6SbTe2", "space_group": "I4mm", "property": "relaxed structure and formation energy", "method": {"name": "r²SCAN", "program": "our DFT code", "known_error": "On compounds other than oxides and halides in our tests, it missed measured formation enthalpies by 0.06 eV per atom and volumes by 1.6% on average. Its competing phases and elements may have used any of our builds. Put on one zero, their energies agreed within 0.13 meV per atom in nine of ten, but about one magnetic run in fifty ended in another state."}, "notes": ["A learned potential took the relaxation's first steps, and DFT finished it. No distortion of lower symmetry was looked for, except any that an order of spins or orbitals brings, so the crystal may be unstable against one.", "The values with spin–orbit coupling rest on a further run, with no atom moved. All the others leave it out. In our tests on six compounds, our DFT code and VASP differed by 0.01 eV per atom on average in the coupling's effect on the formation energy.", "The hull is built from a list of measured and predicted phases of these elements, in the same method. Most of those were relaxed by a learned potential and then loosely by DFT, which in a few left the potential's cell as it was.", "In our tests the cohesive energies of 22 transition metals missed by 0.4 eV per atom on average, and a compound carries its elements' errors in proportion.", "The states at the Fermi level are averaged over about 0.1 eV.", "A label such as Pd1 counts that element's sites, in the structure's order.", "The formation energy is relative to fcc Pd (ferromagnetic in r²SCAN, unlike the real metal; the moments lower that metal by about 10 meV per Pd atom), rhombohedral Sb and trigonal Te.", "Our list of phases has no other structure of this formula, so none was compared."], "structure": {"cell": {"a": 4.125, "c": 20.3}, "sites": [["Pd", "2a", 0, 0, 0], ["Pd", "2a", 0, 0, 0.3034], ["Pd", "4b", 0, 0.5, 0.0938], ["Pd", "4b", 0, 0.5, 0.4053], ["Sb", "2a", 0, 0, 0.4984], ["Te", "2a", 0, 0, 0.1748], ["Te", "2a", 0, 0, 0.8171]], "relaxed_in": "r²SCAN", "before_relaxation": {"source": "a calculated one, made by putting other elements into a structure from the Materials Project or the Crystallography Open Database and relaxing it with the learned potential PET-OMat", "space_group": "I4mm", "cell": {"a": 4.115, "c": 20.771}, "sites": [["Pd", "2a", 0, 0, 0], ["Pd", "2a", 0, 0, 0.3017], ["Pd", "4b", 0, 0.5, 0.0945], ["Pd", "4b", 0, 0.5, 0.4035], ["Sb", "2a", 0, 0, 0.4962], ["Te", "2a", 0, 0, 0.1748], ["Te", "2a", 0, 0, 0.8157]]}}, "values": {"formation_energy_eV_per_atom": -0.369, "energy_above_hull_meV_per_atom": 42, "cohesive_energy_eV_per_atom": 3.89, "band_gap_eV": 0.0, "states_at_fermi_level_per_eV_per_atom": 0.45, "unenhanced_sommerfeld_coefficient_mJ_per_K2_per_mol_of_atoms": 1.07, "density_g_per_cm3": 9.76, "volume_Å3_per_atom": 19.19, "magnetic_order": "none", "formation_energy_with_spin_orbit_eV_per_atom": -0.358, "band_gap_with_spin_orbit_eV": 0.0, "states_at_fermi_level_with_spin_orbit_per_eV_per_atom": 0.46, "dimensions_of_bonding": 3, "is_polar": true, "nearest_neighbours_Å": {"Pd–Te": 2.61, "Pd–Sb": 2.8, "Pd–Pd": 2.81}, "neighbours": {"Pd1": "8 Pd (4 at 2.81 and 4 at 2.82 Å) and 4 Sb at 2.92 Å [cuboctahedron]", "Pd2": "5 Te (1 at 2.61 and 4 at 2.93 Å) and 4 Pd at 2.92 Å", "Pd3": "2 Te at 2.64 Å, 6 Pd (2 at 2.81 and 4 at 2.92 Å) and 2 Sb at 2.83 Å", "Pd4": "2 Te at 2.73 Å, 2 Sb at 2.80 Å and 8 Pd (2 at 2.82 and 6 at 2.92 Å)", "Sb": "12 Pd (4 at 2.80, 4 at 2.83 and 4 at 2.92 Å) [cuboctahedron]", "Te1": "5 Pd (1 at 2.61 and 4 at 2.64 Å)", "Te2": "8 Pd (4 at 2.73 and 4 at 2.93 Å)"}, "lowest_mixture_of_other_formulas": [{"formula": "Pd3Te2", "space_group": "R32", "share_of_atoms": 0.556, "formation_energy_eV_per_atom": -0.398, "structure_is_from": "OQMD"}, {"formula": "Pd20Sb7", "space_group": "R-3", "share_of_atoms": 0.4, "formation_energy_eV_per_atom": -0.439, "structure_is_from": "the Materials Project"}, {"formula": "Pd5Sb", "space_group": "C2/m", "share_of_atoms": 0.044, "formation_energy_eV_per_atom": -0.315, "structure_is_by_analogy": true}], "energy_above_that_mixture_meV_per_atom": 42}, "notes_on_the_results": {"notes": ["Through its 5 Te, Pd2 shares edges with 8 Pd, and corners with 16 Pd (Pd–Te–Pd 126 to 169°). Through its 2 Te, Pd3 shares corners with 8 Pd (Pd–Te–Pd 67 to 129°). Through its 2 Te, Pd4 shares edges with 2 Pd, and corners with 10 Pd (Pd–Te–Pd 65 to 126°). That count leaves out Sb.", "No lower state came from starting with parallel spins."]}, "run_times": {"relaxation_and_ground_state": ["The learned potential PET-MAD, first guess at the structure, which DFT may not use (9 atoms): 13 s on 4 vCPUs (AMD EPYC).", "Our DFT code, r²SCAN single point, 5 runs (9 atoms): from 14 s (64 k-points, spin-polarised) to 29 s (576 k-points) on 4 vCPUs (AMD EPYC), summing to 99 s.", "Our DFT code, r²SCAN relaxation (9 atoms, 243 k-points, 5 steps): 23 s on 4 vCPUs (AMD EPYC).", "Our DFT code, r²SCAN single point with band energies (9 atoms, 256 k-points, bands at 119 k-points): 38 s on 4 vCPUs (AMD EPYC).", "Our DFT code, r²SCAN single point with density of states (9 atoms, 147 k-points, 1,176-point k-mesh for the density of states): 24 s on 4 vCPUs (AMD EPYC).", "Our DFT code, r²SCAN+SOC single point with density of states (9 atoms, 147 k-points, 1,176-point k-mesh for the density of states): 32 s on 16 vCPUs (AMD EPYC).", "Together these used 22 vCPU-minutes."]}}